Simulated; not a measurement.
{"formula": "La8CoIrAu2", "space_group": "P2/m", "property": "magnetic ground state among collinear orders", "method": {"name": "r²SCAN", "program": "dft", "known_error": "On metals of V to Ni other than oxides and halides in our tests, it told rightly whether a magnet has a net moment or is an antiferromagnet in 82 of 96, made strong magnets' net moments 14% too large on average, and gave moments to 13 of 22 that have no magnetic order. Its competing phases and elements may have used any of our builds. Put on one zero, their energies agreed within 0.13 meV per atom in nine of ten, but about one magnetic run in fifty ended in another state."}, "notes": ["The values leave out spin–orbit coupling.", "r²SCAN puts the magnetic metals Cr, Fe and Co too low in energy beside many of their compounds, so one that has been made can seem unstable, most of all where that element is among its competing phases."], "caution": "Some of these results are doubtful; see the notes after them.", "values": {"magnetic_order": "none", "kind_of_order_is_decided_in_this_method": true, "net_moment_μB_per_formula_unit": 0.0}, "structure": {"cell": {"a": 5.686, "b": 9.525, "c": 7.821, "beta": 116}, "sites": [["La", "2m", 0.2046, 0, 0.7775], ["La", "2n", 0.233, 0.5, 0.763], ["La", "4o", 0.2875, 0.2482, 0.2276], ["Co", "1a", 0, 0, 0], ["Ir", "1b", 0, 0.5, 0], ["Au", "2k", 0, 0.249, 0.5]], "relaxed_in": "r²SCAN", "starting_structure": "a calculated one from the Alexandria database"}, "ground_state": {"method": "r²SCAN", "program": "dft", "energy_above_hull_meV_per_atom": 91}, "notes_on_the_results": {"notes": ["The crystal's relaxation moved far from the starting structure.", "No lower state came from starting with parallel or opposed spins."]}}